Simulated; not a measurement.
{"formula": "MgZnMnO4", "space_group": "Imma", "property": "phonon spectrum", "method": {"name": "harmonic phonons by finite displacements in r²SCAN+U", "program": "The DFT code for the forces and phonopy 4.13 for the interpolation, with our own scripts for the force constants and sums", "known_error": "In our tests of r²SCAN on magnetic insulators, mostly with a U, the highest optical frequency at Γ, without any longitudinal shift, was typically 1% from the measured one and at worst 35% (17 crystals), and the entropy, which lacks the spins' part, up to 22% too low (4)."}, "notes": ["The force constants are from frozen waves at 5 distinct wavevectors, on a superlattice that is at least 11 Å across.", "The LO–TO splitting is from Born charges and ε∞ found by perturbation theory with PBEsol+U, on the crystal as relaxed in PBEsol+U, with a U of 3.9 eV on Mn, so the longitudinal modes and the highest frequency are less sure than the rest.", "The optical frequencies at Γ are without the shift of the longitudinal modes.", "The sums over the modes are given whether or not the crystal survives to each temperature, and leave out anharmonicity, thermal expansion and the spins' part.", "An instability between the calculated wavevectors could be missed, as could a weak one to a uniform strain.", "The Debye temperature is that of a Debye spectrum with the same mean frequency, and can lie far from the usual one, which rests on the sound waves.", "The dispersion's lines are in the reciprocal axes of the conventional cell, and run from Γ up to the wave that doubles the primitive cell. A point with * is interpolated, which is least sure for the lowest branches, and can make a real mode imaginary. At ζ = 0 the longitudinal modes have their shift for that direction.", "Wavevectors q are in the reciprocal axes of the conventional cell.", "The remaining notes are on the crystal's structure and ground state.", "In our tests on oxides, the gap in r²SCAN with a U missed measured ones by 0.5 eV on average, and was about as often too wide as too narrow.", "r²SCAN+U can choose the wrong magnetic order, or give one to a crystal that really has none."], "values": {"has_imaginary_modes": false, "highest_frequency_cm-1": 736, "optical_frequencies_at_gamma_cm-1": [152, 156, 178, 187, 194, 201, 207, 210, 223, 321, 327, 353, 365, 367, 399, 404, 412, 423, 431, 432, 442, 451, 454, 477, 504, 504, 511, 513, 522, 529, 551, 560, 572, 584, 597, 629, 637, 686, 694], "highest_longitudinal_frequency_at_gamma_cm-1": 736, "frequencies_at_zone_boundary_cm-1": {"q = (0, 1/2, 1/2)": [96, 100, 134, 141, 151, 190, 190, 199, 209, 238, 273, 274, 288, 326, 350, 367, 386, 392, 400, 424, 426, 430, 436, 446, 450, 463, 479, 479, 500, 505, 518, 536, 543, 543, 562, 568, 612, 626, 626, 633, 693, 714], "q = (1/2, 0, 1/2)": [111, 114, 123, 132, 168, 170, 188, 198, 199, 230, 279, 291, 306, 308, 314, 365, 374, 388, 409, 417, 433, 433, 440, 451, 457, 481, 487, 492, 510, 514, 514, 526, 546, 555, 564, 580, 586, 599, 656, 669, 683, 712], "q = (0, 0, 1)": [121, 123, 146, 147, 161, 173, 184, 199, 236, 250, 250, 298, 302, 314, 326, 352, 366, 397, 406, 411, 442, 444, 445, 449, 454, 477, 482, 482, 482, 503, 510, 530, 567, 571, 575, 587, 605, 619, 628, 628, 678, 703], "q = (1/2, 1/2, 0)": [127, 127, 146, 146, 166, 166, 194, 194, 260, 260, 277, 277, 304, 304, 320, 320, 397, 397, 409, 409, 438, 438, 456, 456, 460, 460, 481, 481, 505, 505, 541, 541, 553, 553, 581, 581, 590, 590, 657, 657, 671, 671]}, "dispersion_cm-1": {"(ζ, 0, 0)": {"ζ = 0": [0, 0, 0, 152, 156, 178, 187, 194, 201, 207, 210, 223, 321, 327, 353, 365, 367, 404, 411, 412, 431, 432, 442, 451, 453, 477, 490, 504, 511, 513, 522, 529, 551, 560, 572, 578, 584, 597, 637, 683, 686, 694], "ζ = 1/2*": [85, 126, 136, 155, 164, 172, 177, 204, 210, 226, 233, 292, 302, 326, 343, 349, 377, 391, 392, 428, 430, 437, 438, 439, 461, 482, 490, 493, 500, 521, 527, 535, 550, 551, 579, 582, 584, 601, 653, 666, 677, 697], "ζ = 1": [121, 123, 146, 147, 161, 173, 184, 199, 236, 250, 250, 298, 302, 314, 326, 352, 366, 397, 406, 411, 442, 444, 445, 449, 454, 477, 482, 482, 482, 503, 510, 530, 567, 571, 575, 587, 605, 619, 628, 628, 678, 703]}, "(0, ζ, 0)": {"ζ = 0": [0, 0, 0, 156, 178, 187, 187, 194, 201, 208, 210, 223, 321, 327, 353, 365, 381, 399, 404, 412, 423, 431, 432, 442, 451, 453, 477, 504, 511, 513, 522, 529, 537, 551, 560, 584, 597, 629, 637, 650, 686, 694], "ζ = 1/2*": [95, 118, 140, 152, 156, 173, 201, 205, 216, 234, 237, 267, 285, 331, 360, 361, 385, 394, 402, 420, 422, 441, 442, 447, 451, 454, 477, 501, 503, 511, 521, 522, 536, 538, 552, 607, 609, 610, 628, 644, 679, 700], "ζ = 1": [121, 123, 146, 147, 161, 173, 184, 199, 236, 250, 250, 298, 302, 314, 326, 352, 366, 397, 406, 411, 442, 444, 445, 449, 454, 477, 482, 482, 482, 503, 510, 530, 567, 571, 575, 587, 605, 619, 628, 628, 678, 703]}, "(0, 0, ζ)": {"ζ = 0": [0, 0, 0, 152, 156, 178, 187, 201, 204, 207, 210, 223, 321, 327, 353, 365, 367, 399, 404, 419, 423, 431, 432, 442, 451, 453, 503, 504, 504, 511, 513, 529, 532, 551, 572, 578, 597, 629, 637, 641, 694, 736], "ζ = 1/2*": [89, 92, 124, 134, 170, 172, 180, 204, 206, 210, 228, 256, 312, 332, 349, 363, 380, 388, 409, 412, 422, 444, 444, 444, 451, 468, 484, 489, 498, 505, 520, 524, 536, 549, 577, 578, 619, 621, 632, 636, 696, 721], "ζ = 1": [121, 123, 146, 147, 161, 173, 184, 199, 236, 250, 250, 298, 302, 314, 326, 352, 366, 397, 406, 411, 442, 444, 445, 449, 454, 477, 482, 482, 482, 503, 510, 530, 567, 571, 575, 587, 605, 619, 628, 628, 678, 703]}}, "density_of_states": {"bin_width_cm-1": 40, "percent_of_modes": [0, 1, 3, 7, 7, 7, 4, 3, 5, 6, 9, 11, 9, 9, 7, 4, 4, 4, 0]}, "mean_frequency_cm-1": 404, "mean_frequency_by_element_cm-1": {"Mg": 370, "Zn": 186, "Mn": 341, "O": 482}, "debye_temperature_of_the_mean_frequency_K": 775, "widest_gap_cm-1": 0, "zero_point_energy_meV_per_atom": 75.1, "vibrational_free_energy_meV_per_atom": {"50 K": 75, "100 K": 74, "200 K": 68, "298 K": 56, "600 K": -16, "1000 K": -166}, "vibrational_entropy_J_per_K_mol_atoms": {"50 K": 0.5, "100 K": 2.7, "200 K": 8.9, "298 K": 15.2, "600 K": 29.8, "1000 K": 41.8}, "isochoric_heat_capacity_J_per_K_mol_atoms": {"50 K": 1.4, "100 K": 5.3, "200 K": 13.3, "298 K": 18.0, "600 K": 22.8, "1000 K": 24.1}, "isochoric_specific_heat_at_298_K_J_per_g_K": 0.605, "mean_on_site_force_constant_N_per_m": {"Mg": 221, "Zn": 169, "Mn": 452, "O": 236}, "rms_displacement_along_one_axis_at_298_K_Å": {"Mg": 0.068, "Zn": 0.073, "Mn": 0.055, "O": 0.067}, "rms_displacement_along_one_axis_at_0_K_Å": {"Mg": 0.047, "Zn": 0.04, "Mn": 0.034, "O": 0.05}, "rms_displacement_by_axis_at_298_K_Å": {"Mg": {"a": 0.068, "b": 0.066, "c": 0.07}, "Zn": {"a": 0.066, "b": 0.082, "c": 0.069}, "Mn": {"a": 0.052, "b": 0.058, "c": 0.054}, "O": {"a": 0.065, "b": 0.069, "c": 0.066}}}, "structure": {"cell": {"a": 5.843, "b": 5.84, "c": 8.369}, "sites": [["Mg", "4a", 0, 0, 0], ["Zn", "4e", 0, 0.25, 0.6084], ["Mn", "4c", 0.25, 0.25, 0.25], ["O", "8h", 0, 0.0298, 0.2486], ["O", "8i", 0.2342, 0.25, 0.0254]], "relaxed_in": "r²SCAN+U (U = 1.7 eV on Mn)", "starting_structure": "a guess, made by putting other elements into another crystal's structure, and relaxing or resizing it with learned potentials"}, "ground_state": {"method": "r²SCAN+U", "program": "dft", "energy_above_hull_meV_per_atom": 0, "magnetic_order": "antiferromagnetic"}, "notes_on_the_results": {"notes": ["The zone's boundary is listed only where a wave doubles the cell. The softest mode there has 36% of its kinetic energy on Zn, 31% on Mn and 27% on O.", "The spectrum has no gap wider than 6 cm⁻¹.", "The forces are those of its calculated antiferromagnetic order at 0 K."]}, "run_times": {"this_property": ["r²SCAN+U single point, 65 runs (spin-polarised): from 22 s (28 atoms, 108 k-points) to 74 s (56 atoms, 54 k-points) on 16 vCPUs (AMD EPYC), summing to 50 min.", "PBEsol+U single point (28 atoms, 36 k-points, spin-polarised): 17 s on 4 vCPUs (AMD EPYC).", "PBEsol+U single point (28 atoms, 150 k-points, spin-polarised): 13 s on 16 vCPUs (AMD EPYC).", "PBEsol+U relaxation (28 atoms, 36 k-points, spin-polarised, 5 steps): 10 s on 16 vCPUs (AMD EPYC).", "PBEsol+U single point with band energies, 4 runs (28 atoms, 150 k-points, spin-polarised): from 13 s (bands at 10 k-points) to 21 s (bands at 74 k-points) on 16 vCPUs (AMD EPYC), summing to 71 s.", "PBEsol+U DFPT permittivity and Born charges with their ground state (28 atoms, 90 k-points, further k-points of its own for the field's response, spin-polarised): 62 s on 16 vCPUs (AMD EPYC).", "phonopy, phonon spectrum and thermal properties from given force constants (14 atoms): 9 s on 4 vCPUs (AMD EPYC).", "phonopy, phonon density of states from given force constants (14 atoms): 5 s on 4 vCPUs (AMD EPYC).", "phonopy, phonon dispersion from given force constants (14 atoms): 2 s on 4 vCPUs (AMD EPYC).", "Together these used 14 vCPU-hours."]}}